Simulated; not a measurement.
{"formula": "MnAs4", "space_group": "C2/m", "property": "Bader charges", "method": {"name": "r²SCAN, with Bader's analysis of the density", "program": "our DFT code", "known_error": "In our tests on over 100 crystals, our DFT code's and VASP's mean charges of an element differed by 0.01 e in the median, and by about 0.3 e at most, in perchlorates, where our DFT code's match a calculation with all the electrons."}, "notes": ["Sites are numbered by element in the order of the structure's list, and are given only where an element's atoms differ by 0.05 e or more.", "A Bader charge is not an oxidation state: in a salt it's usually smaller, and in an alloy it also counts how the atoms share the space.", "Our own script averages the atoms' charges, and gives any maximum of the density on a bond between two like atoms of a non-metal or metalloid to those atoms.", "Electrons between the atoms, as in an electride, count as an atom's unless the density has a maximum there.", "The remaining notes are on the crystal's structure and ground state.", "r²SCAN can give a metal moments that are too large, or that the real one lacks, and can choose the wrong order."], "values": {"mean_charges_e": {"Mn": 0.9, "As": -0.22}, "charges_of_unlike_sites_e": {"As1": -0.1, "As2": -0.35}, "mean_basin_volumes_Å3": {"Mn": 12.3, "As": 23.5}}, "structure": {"cell": {"a": 10.882, "b": 3.878, "c": 5.25, "beta": 106.35}, "sites": [["Mn", "2a", 0, 0, 0], ["As", "4i", 0.2292, 0, 0.3358], ["As", "4i", 0.4402, 0, 0.257]], "relaxed_in": "r²SCAN", "starting_structure": "a calculated one from the Alexandria database"}, "ground_state": {"method": "r²SCAN", "program": "our DFT code", "energy_above_hull_meV_per_atom": 76, "magnetic_order": "antiferromagnetic"}, "notes_on_the_results": {"notes": ["The remaining notes are on the crystal's structure and ground state.", "The crystal's relaxation began in space group P-1 with 10 atoms in the primitive cell, and ended within 0.03 Å of the higher symmetry of space group C2/m."]}, "run_times": {"this_property": ["Our DFT code, r²SCAN single point with Bader charges (20 atoms, 240 k-points, spin-polarised): 2.8 min on 16 vCPUs (AMD EPYC)."]}}